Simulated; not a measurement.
{"formula": "HgInAsSe", "space_group": "R3m", "property": "point defect", "of": {"defect": "Nd on Hg's site"}, "method": {"name": "r²SCAN+rVV10 supercell at one k-point, searched from several starting structures in PBEsol, corrected for its size, and set against HSE06's band edges, with the 4f electrons of Nd held in the core, as many as Nd³⁺ has", "program": "VASP 6.6.1, with our DFT code for the band edges and the permittivity, and pydefect 0.10.1 for the correction", "known_error": "This sort of defect wasn't checked systematically, but donors' levels deeper than 0.1 eV were 0.4 eV from measured ones on average, and anion vacancies' 0.6 eV; any level at which the 4f shell of Nd gains or loses an electron is missing, and so is any charge that needs one; formation energies were 0.5 eV off for Schottky and Frenkel pairs, nearly all in halides, and a like calculation of neutral oxygen vacancies was 0.8 eV off; those tests had no host whose gap r²SCAN closes."}, "notes": ["Charges from +1 to −1 were calculated, in a supercell of 48 atoms whose images lie 11.4 Å apart. There, at one mean-value k-point, away from Γ, VASP relaxed ten defect structures with PBEsol, and then, with r²SCAN+rVV10, the best at each charge that the defect held. A relaxation stops, often at its first step in the second functional, once it is predicted to gain under 4 meV more in the first or 8 meV in the second, and that gain is counted. One that runs out of steps may have up to 50 meV left. The size correction (after Kumagai and Oba) uses a static permittivity of 16.0 to 18.5 by axis, from our DFT code's perturbation theory with r²SCAN. That functional gives this crystal next to no gap, so the permittivity is a rough one, from a coarse k-mesh that avoids the points of high symmetry."], "caution": "Some of these results are doubtful; see the notes after them.", "structure": {"cell": {"a": 4.311, "c": 21.274}, "sites": [["Hg", "3a", 0, 0, 0], ["In", "3a", 0, 0, 0.4926], ["As", "3a", 0, 0, 0.1207], ["Se", "3a", 0, 0, 0.6159]], "relaxed_in": "r²SCAN+rVV10", "starting_structure": "a calculated one, made by putting other elements into a structure from the Materials Project or the Crystallography Open Database and relaxing it with the learned potential PET-OMat"}, "values": {"host_band_gap_eV": 0.2, "stable_charges": [1, 0], "transition_levels": [{"charges": "+1/0", "above_valence_band_eV": 0.2, "below_conduction_band_eV": 0.0, "kind": "shallow donor"}], "formation_energy_with_fermi_level_at_valence_band_top_eV": {"+1": 1.09, "0": 1.29}, "formation_energy_with_fermi_level_in_mid_gap_eV": 1.19, "growth_for_these_energies": {"favours_the_defect": "most", "chemical_potentials_from_elements_at_0_K_eV": {"Nd": -4.64, "Hg": 0.0}, "in_equilibrium_with": ["the phases into which the crystal would decompose, in its place", "elemental As", "elemental Hg", "solid InAs from the Materials Project", "solid HgIn₃AsSe₄ (structure by analogy)", "solid Nd₃InSe₆ (structure by analogy)"]}}, "ground_state": {"method": "r²SCAN+rVV10", "program": "our DFT code", "energy_above_hull_meV_per_atom": 24, "magnetic_order": "none"}, "notes_on_the_results": {"notes": ["Aligned by the mean electrostatic potential, HSE06's valence-band top lies 0.18 eV below r²SCAN+rVV10's, and its conduction-band bottom 0.03 eV above r²SCAN+rVV10's, whose gap is 0.00 eV with the supercell's settings. Since its bands meet or nearly do, r²SCAN+rVV10's edges needn't be the same states as HSE06's, so whatever rests on them is rough. Spin–orbit coupling is left out, and may narrow that gap by up to a few tenths of an eV. Unless it is said below, a deep level stays put while those edges move, so its depth changes by that edge's shift.", "The level (+1/0) is shallow: no deeper state of its electron was found by a search that began in PBEsol, and a hydrogen-like model with a calculated band mass of 0.064 free-electron masses binds it by under 0.01 eV.", "At a charge of +1, it has 3 Se at 2.82 Å and 1 As at 2.85 Å, where Hg had 1 As at 2.57 Å and 3 Se at 2.71 Å.", "These energies put the crystal 24 meV per atom above its competing phases of other formulas, which is within the functional's error, so it is taken as level with them, which narrows the chemical potentials' range or fixes them.", "The 4f electrons of Nd are held in the core, so any band edge, level or trapping that they would bring is left out. At a charge of −1 the extra electrons spread widely from each of the search's usual starting structures that settled in PBEsol, whose conduction band lies too low. So four distorted starting structures were relaxed again at a k-point where that band lies 0.40 eV higher. The lowest structure that kept those electrons localised gave no such state back at the usual k-point, with its atoms held. A DX centre isn't ruled out.", "With so narrow a gap in r²SCAN the bands are far from parabolic, so the band mass is rough, and so is a shallow level's depth. Only the nearest neighbours are listed, so longer bonds may be left out.", "The remaining notes are on the crystal's structure and ground state.", "The ground state's bands, in r²SCAN+rVV10, touch or overlap only slightly, and that functional can close a real gap."]}, "run_times": {"this_property": ["Our DFT code, r²SCAN single point, 2 runs (4 atoms): 4 s (108 k-points) and 31 s (2,048 k-points) on 4 vCPUs (AMD EPYC).", "Our DFT code, r²SCAN single point with band energies, 2 runs (4 atoms, 500 k-points): 13 s (bands at 3 k-points) and 22 s (bands at 213 k-points) on 4 vCPUs (AMD EPYC).", "Our DFT code, r²SCAN single point with band energies (4 atoms, 500 k-points, bands at 663 k-points): 14 s on 16 vCPUs (AMD EPYC).", "Our DFT code, HSE06 single point (4 atoms, 196 k-points): 37 s on 16 vCPUs (AMD EPYC).", "Our DFT code, HSE06 single point with band energies, 2 runs (4 atoms, 196 k-points, bands at 3 k-points): 47 to 57 s each on 16 vCPUs (AMD EPYC).", "Our DFT code, r²SCAN single point with band energies (4 atoms, 196 k-points, bands at 4 k-points): 4 s on 4 vCPUs (AMD EPYC).", "Our DFT code, r²SCAN DFPT permittivity and Born charges with their ground state (4 atoms, 64 k-points): 82 s on 4 vCPUs (AMD EPYC).", "Our DFT code, r²SCAN DFPT Γ-point phonons with their ground state (4 atoms, 64 k-points): 3.2 min on 4 vCPUs (AMD EPYC).", "pydefect, finite-size charge corrections, 10 runs: 2 to 3 s each on 4 vCPUs (AMD EPYC), summing to 29 s.", "Its runs, timed or not, include those on the perfect crystal, and any on an element, but not those behind its hull of competing phases."]}}